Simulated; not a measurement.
{"formula": "Ca4CuAg3", "space_group": "Pmm2", "property": "optical response and colour of a metal", "method": {"name": "r²SCAN", "program": "dft", "known_error": "In our tests on 21 metals, its reflectance near 633 nm missed the measured one by 4 percentage points in the median, but by 19 to 28 in copper, TiN and AuAl₂, and in an earlier test by 38 in VN."}, "notes": ["The spectrum is that of independent particles, without local fields or spin–orbit coupling. The free electrons' damping isn't calculated, but taken as 0.1 eV. The transitions between bands are smeared by 0.1 eV, and their lifetimes, which would smooth peaks and dips, are left out.", "A reflectance is a flat surface's at normal incidence, and the colour is that of its mirror reflection in daylight. They and ε are means over polarisations. The film is free-standing and has that mean ε, and the sunlight is AM1.5G. The sphere is far smaller than the wavelength, and a value for a range is a mean over photon energy. The dip is the lowest clear local minimum from 390 to 750 nm, and its place is only rough.", "r²SCAN puts the filled d bands of Ag too high, so any transitions from them begin too low, in a true metal by some tenths of an eV.", "The lowest plasmon is taken as the first energy at which ε₁ rises through zero with an ε₂ under 2, or under 5 if that zero is sharp. The strongest peak of energy loss can lie far higher. Over 8 eV ε₁ often grazes zero, so the plasmon can be many eV wide, and another zero could have counted. Its energy hasn't been tested against measurement."], "values": {"unscreened_plasma_energy_of_free_electrons_eV": 4.81, "least_unscreened_plasma_energy_over_polarisations_eV": 4.11, "polarisation_of_plasmon_and_onset": "along b", "lowest_plasmon_eV": 8.58, "interband_onset_eV": null, "reflectance_percent": {"450 nm": 64, "550 nm": 71, "633 nm": 70, "650 nm": 69}, "permittivity_at_633_nm": {"ε1": -11, "ε2": 11}, "dip_in_reflectance": {"wavelength_nm": 720, "reflectance_percent": 66}, "interband_ε2": {"0.5 eV": 37, "0.75 eV": 44, "1 eV": 24, "1.25 eV": 16, "1.5 eV": 13, "2 eV": 9.6, "3 eV": 3.3, "5 eV": 2.5}, "plasmonic_quality_−ε1/ε2_at_633_nm": 1.0, "colour_CIELAB": {"L*": 87, "a*": -1, "b*": 4, "C*": 5}, "sunlight_absorbed_by_an_opaque_piece_percent": 29, "daylight_through_a_10_nm_film_percent": 43, "width_of_hyperbolic_range_eV": 0.0, "absorption_of_a_small_sphere_in_water_um2_per_um3": {"400 to 700 nm": 41, "700 to 1350 nm": 5.9}, "mean_interband_ε2_from_800_to_2500_nm": 27}, "structure": {"cell": {"a": 4.133, "b": 4.532, "c": 11.128}, "sites": [["Ca", "1a", 0, 0, 0], ["Ca", "1b", 0, 0.5, 0.2912], ["Ca", "1c", 0.5, 0, 0.5114], ["Ca", "1d", 0.5, 0.5, 0.7873], ["Cu", "1a", 0, 0, 0.7124], ["Ag", "1b", 0, 0.5, 0.5837], ["Ag", "1c", 0.5, 0, 0.2219], ["Ag", "1d", 0.5, 0.5, 0.0722]], "relaxed_in": "r²SCAN", "starting_structure": "a calculated one from the Alexandria database"}, "ground_state": {"method": "r²SCAN", "program": "dft", "energy_above_hull_meV_per_atom": 13, "magnetic_order": "none"}, "notes_on_the_results": {"notes": ["The free electrons' plasma energy is 4.81 eV (4.3 along a, 5.8 along b and 4.1 along c). The plasmon is given for light polarised along b, where the crystal conducts best. That polarisation's ε₁ first rises through zero at 5.11 eV, but with an ε₂ of 2.4 that is too damped to count as a plasmon. With such a loss a zero counts only if its width is under a fifth of its energy, and this one's width is 3.00 eV. The lowest zero that is sharp, or has little loss, is the plasmon at 8.58 eV.", "Up to 8 eV, the mean ε₂ of the transitions between bands has a local peak of 3.4 at 6.2 eV. For light polarised along b, the ε₂ of the transitions between bands is already over 1 at 0.3 eV, the lowest energy that is looked at, so no onset is given. A clear window, in which it stays under 1 just above the plasmon, is looked for only where the plasmon lies under 5 eV.", "At 633 nm, depending on the polarisation, it reflects 66% along a, 73% along b and 70% along c, a contrast of 7 points.", "Between 0.5 and 5 eV, a small sphere of it in water absorbs with its most prominent peak at 3.35 eV, where its cross-section for each volume is 119 μm² per μm³ and ε is −3.1 + 2.6i for the polarisation that absorbs most. The sphere's plasmon needs ε₁ near −3.5 and a small ε₂.", "From 4.24 eV to 5.10 eV, ε₁ is negative for one polarisation and positive for another, and that is the widest of several such stretches. But to count as hyperbolic it has to be larger in size than ε₂ in both, and no such range is 0.05 eV wide. Within that stretch it comes nearest at 4.46 eV, where ε is 0.63 + 2.2i along a, −0.17 + 2.9i along b and −0.54 + 2.0i along c."]}, "run_times": {"this_property": ["r²SCAN single point with independent-particle optics (8 atoms, 288 k-points, 144-point k-mesh for the optics, 138 bands, k·p interpolation between the k-points): 1.8 min on 4 vCPUs (AMD EPYC)."]}}